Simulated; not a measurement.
{"material": "bilayer SiH", "family": "bilayers of layered halides, oxides and other crystals", "design": {"layer": "SiH"}, "joint": "bilayer SiH", "method": "Two layers in vacuum, at 0 K, with their atoms and lattice relaxed in r²SCAN+rVV10 (PAW, 500 eV, and 700 eV for the lattice). They are also pressed up to 1.2 Å closer and relaxed again, and the lower minimum is kept. Stiffnesses are those between the layers' centres of mass, with each plane of atoms free to move as a whole, and that for shear is the mean of two directions. The parted layers keep the joint's lattice. Where a crystal has two unlike gaps that alternate, only one is calculated. Band gaps are found on a k-mesh, where any spin–orbit shift is r²SCAN's, and any shift to HSE06 is interpolated from a mesh that may be coarser. Energies and forces have no spin–orbit coupling or dipole correction. No other stacking, magnetic order or charge-density wave is sought.", "check_against_measurements": {"summary": "The gap was compared with those of 43 bulk crystals (Crystallography Open Database), 36 of them with halogens outermost. On the 40 that gave a value it was 0.02 Å too wide on average, and 0.11 Å off in a change between two of them, against 1.0 Å for predicting none. Only three had gaps under 2 Å, which came out about 0.16 Å too narrow, and without them the error is 0.09 Å against 0.46. All but one had at most 8 atoms in a layer's cell, as only half of the list does. The comparison leaves out hydroxides, which are unchecked, and five layers with pnictogens outermost that had been compared earlier, one of which was 1.1 Å wider than its bulk crystal. The stiffnesses were compared with 13 crystals' each, nearly all from a bulk crystal's elastic constants or vibrations, which needn't be a bilayer's. A change in the shear stiffness was off by a factor of 2.3, against 2.7 for predicting none, and one in the normal stiffness by a factor of 2.6, which is no better than predicting none. Without that same pnictogen the factors are 1.5 and 1.9. The work of separation is unchecked.", "properties": {"gap between the layers": {"bar": "met", "least_change_taken_as_resolved": "0.35 Å"}}, "failed": {"normal stiffness": "an error in a change of 0.96 in the logarithm, against a bar of 0.25 and 0.88 for predicting no change"}}, "start": "The layers began as they lie in a measured crystal, of space group 164 (the Crystallography Open Database's entry 1536250; Dahn et al., Physical Review B 48, 17872, 1993). Their gap began at 2.38 Å. Once relaxed, they were pressed 1.2 Å closer and relaxed again, which led to the same energy, within 0.002 J/m².", "spins": "The calculation has no spin polarisation.", "k_mesh": [16, 16], "values": {"normal_stiffness_GPa_per_nm": 22.6, "breathing_mode_per_cm": 41.3, "breathing_mode_share_of_rigid_motion": 1.0, "shear_stiffness_GPa_per_nm": 16.0, "shear_modes_per_cm": [34.7, 34.7], "gap_between_outermost_nuclei_angstrom": 1.345, "nearest_atoms": "H–H", "nearest_distance_angstrom": 2.6, "work_of_separation_J_per_m2": 0.127, "rigid_pull_angstrom_and_J_per_m2": [[-0.363, 0.0213], [-0.183, 0.0046], [-0.003, 0.0], [0.177, 0.0031], [0.357, 0.0107], [0.537, 0.0206], [0.717, 0.0312], [0.897, 0.0417], [1.077, 0.0516]], "one_layer_as_it_lies_in_the_joint": {"method": "HSE06 without spin–orbit coupling", "band_gap_eV": 2.91}, "bilayer": {"method": "HSE06 without spin–orbit coupling", "band_gap_eV": 2.85}}, "structure_before_relaxing": {"lattice_angstrom": [[3.83, 0.0, 0.0], [-1.915, 3.3169, 0.0], [0.0, 0.0, 22.68]], "symbols": ["Si", "Si", "H", "H", "Si", "Si", "H", "H"], "positions_angstrom": [[0.0, 2.211, 9.045], [1.915, 1.106, 8.235], [0.0, 2.211, 10.152], [1.915, 1.106, 7.128], [0.0, 2.211, 14.445], [1.915, 1.106, 13.635], [0.0, 2.211, 15.552], [1.915, 1.106, 12.528]], "layer": [0, 0, 0, 0, 1, 1, 1, 1]}, "structure": {"lattice_angstrom": [[3.8639, 0.0, 0.0], [-1.9319, 3.3462, 0.0], [0.0, 0.0, 25.92]], "symbols": ["Si", "Si", "H", "H", "Si", "Si", "H", "H"], "positions_angstrom": [[0.0, 2.231, 10.797], [1.932, 1.115, 10.076], [0.0, 2.231, 12.289], [1.932, 1.115, 8.583], [0.0, 2.231, 15.847], [1.932, 1.115, 15.126], [0.0, 2.231, 17.34], [1.932, 1.115, 13.634]], "layer": [0, 0, 0, 0, 1, 1, 1, 1]}, "run_times": ["r²SCAN+rVV10 relaxation of the lattice in the DFT code, 2 runs (8 atoms): 30 to 34 s each on 16 vCPUs (AMD EPYC).", "r²SCAN+rVV10 relaxation (8 atoms): 5 s on 16 vCPUs (AMD EPYC).", "r²SCAN+rVV10 relaxation, 2 runs (4 atoms): 70 to 71 s each on 4 vCPUs (Intel Xeon).", "r²SCAN+rVV10 single points, 6 runs (8 atoms): 35 to 113 s each on 16 vCPUs (AMD EPYC, Intel Xeon).", "r²SCAN+rVV10 band edges, 4 runs (4 to 8 atoms): 4 to 7 s each on 16 vCPUs (AMD EPYC, Intel Xeon).", "HSE06 band edges, 2 runs (4 to 8 atoms): 7 to 12 s each on 16 vCPUs (AMD EPYC)."]}